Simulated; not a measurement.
{"formula": "Mg3PtN", "space_group": "Pm-3m", "property": "Bader charges", "method": {"name": "r²SCAN, with Bader's analysis of the density", "program": "our DFT code", "known_error": "In our tests on over 100 crystals, our DFT code's and VASP's mean charges of an element differed by 0.01 e in the median, and by about 0.3 e at most, in perchlorates, where our DFT code's match a calculation with all the electrons."}, "notes": ["A Bader charge is not an oxidation state: in a salt it's usually smaller, and in an alloy it also counts how the atoms share the space.", "Our own script averages the atoms' charges, and gives any maximum of the density on a bond between two like atoms of a non-metal or metalloid to those atoms.", "Electrons between the atoms, as in an electride, count as an atom's unless the density has a maximum there.", "The values leave out spin–orbit coupling."], "structure": {"cell": {"a": 4.166}, "sites": [["Mg", "3c", 0, 0.5, 0.5], ["Pt", "1a", 0, 0, 0], ["N", "1b", 0.5, 0.5, 0.5]], "relaxed_in": "r²SCAN", "starting_structure": "a calculated one from the Open Quantum Materials Database"}, "values": {"mean_charges_e": {"Mg": 1.65, "Pt": -2.54, "N": -2.4}, "mean_basin_volumes_Å3": {"Mg": 5.4, "Pt": 38.0, "N": 18.1}}, "ground_state": {"method": "r²SCAN", "program": "our DFT code", "energy_above_hull_meV_per_atom": 142, "magnetic_order": "none"}, "run_times": {"this_property": ["Our DFT code, r²SCAN single point with Bader charges (5 atoms, 1,372 k-points): 5 s on 4 vCPUs (AMD EPYC)."]}}